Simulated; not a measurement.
{"formula": "Cs2W3O9(TeO3)", "space_group": "P6_3", "property": "relaxed structure and ground state", "method": {"name": "rVV10", "program": "VASP 6.6.1", "in_general": "The crystal is relaxed with density functional theory in VASP, a plane-wave PAW code, using rVV10, a nonlocal van der Waals functional, with spin. DFT starts from a learned potential's guess (PET-MAD or PET-OMat) where that lies near the starting structure, and from the starting structure too where the guess goes far. A few collinear magnetic orders are tried wherever a moment survives, and the relaxation keeps the starting symmetry unless such an order lowers it. All this is at 0 K, for perfectly ordered crystals, without zero-point energy, spin–orbit coupling or a Hubbard U. VASP gives the energies, forces and stresses, and our own optimiser moves the atoms and the cell, with the stress corrected for the finite cutoff."}, "structure": {"cell": {"a": 7.424, "c": 12.399}, "sites": [["Cs", "2b", "1/3", "2/3", 0], ["Cs", "2b", "1/3", "2/3", 0.3573], ["W", "6c", 0.1477, 0.3383, 0.6642], ["Te", "2a", 0, 0, 0.4233], ["O", "6c", 0.0892, 0.5481, 0.6274], ["O", "6c", 0.1223, 0.2489, 0.1742], ["O", "6c", 0.127, 0.8637, 0.4978], ["O", "6c", 0.1946, 0.3861, 0.8048]], "relaxed_in": "rVV10", "starting_structure": "a measured one from the Crystallography Open Database", "before_relaxation": {"space_group": "P6_3", "cell": {"a": 7.328, "c": 12.408}, "sites": [["Cs", "2b", "1/3", "2/3", 0], ["Cs", "2b", "1/3", "2/3", 0.3569], ["W", "6c", 0.1459, 0.3387, 0.6635], ["Te", "2a", 0, 0, 0.4269], ["O", "6c", 0.0883, 0.5483, 0.6253], ["O", "6c", 0.1226, 0.2493, 0.1731], ["O", "6c", 0.1284, 0.8664, 0.4988], ["O", "6c", 0.1942, 0.39, 0.8012]]}}, "values": {"volume_Å3_per_atom": 16.44, "density_g_per_cm3": 6.38, "formation_energy_eV_per_atom": -2.208, "band_gap_eV": 2.76, "least_direct_gap_eV": 2.79, "magnetic_order": "none"}, "measured": ["Measured at an unlisted temperature: a = 7.328 Å and c = 12.408 Å (Zhao et al., Crystal Growth & Design, 2015; COD 4513481). The relaxed volume is 2.6% larger. In the measured cell, the relaxed fractional coordinates put every atom within 0.06 Å of its measured place."], "notes_on_the_results": {"notes": ["Relaxed Cs₂W₃O₉(TeO₃): space group P6_3, 36 atoms in the primitive cell, 16.44 Å³ per atom, 6.38 g/cm³", "Neighbours: Cs1 has 9 O (3 at 3.02, 3 at 3.14 and 3 at 3.45 Å) [6 more O at 3.70 to 3.77 Å]. Cs2 has 15 O (3 at 3.12 and 12 at 3.52 to 3.79 Å) [3 more O at 3.94 Å]. W has 6 O at 1.78 to 2.13 Å [WO₆ octahedron, uneven bonds, angles 81 to 100°]. Te has 3 O at 1.93 Å [TeO₃ trigonal pyramid]. O1 has 2 W at 1.87 and 2.04 Å (139° apart) and 1 Cs at 3.14 Å. O2 has 2 W at 1.86 and 2.06 Å (149° apart) and 2 Cs at 3.45 and 3.52 Å. O3 has 1 Te at 1.93 Å, 1 W at 2.13 Å (Te–O–W 131°) and 1 Cs at 3.12 Å. O4 has 1 W at 1.78 Å and 3 Cs (1 at 3.02, 1 at 3.77 and 1 at 3.79 Å). The shortest W–W distance is 3.67 Å.", "Formation energy: −2.208 eV per atom, from bcc Cs (space group Im-3m), bcc W (space group Im-3m), trigonal Te (space group P3_121) and O₂ molecules.", "Magnetism: no moments survive from a start with parallel spins.", "Band gap (rVV10): 2.76 eV, indirect, from K to Γ. The least direct gap is 2.79 eV, at K."]}, "run_times": {"this_calculation": ["The learned potential PET-MAD, first guess at the structure, which DFT may not use (36 atoms): 14 s on 4 vCPUs (Intel Xeon).", "VASP, rVV10 single point, 2 runs (36 atoms): 3.5 min (48 k-points) and 5.3 min (18 k-points, spin-polarised, light settings) on 32 vCPUs.", "The learned potential PET-OMat, finite-difference Hessian to precondition DFT's relaxation (36 atoms): 13 s on 4 vCPUs (Intel Xeon).", "VASP, rVV10 relaxation (36 atoms, 18 k-points, 4 steps): 13 min on 32 vCPUs (Intel Xeon).", "VASP, rVV10 single point with band energies (36 atoms, 18 k-points, bands at 33 k-points): 16 min on 32 vCPUs (Intel Xeon).", "Together these used 20 vCPU-hours."]}}